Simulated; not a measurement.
{"formula": "C12H10N2O5Pb", "space_group": "Cc", "property": "band gap under pressure", "method": {"name": "r²SCAN+rVV10, from cells of slightly less and more volume with the shape and atoms relaxed, at 0 K", "program": "dft", "known_error": "In our tests of r²SCAN on nine mostly stiff crystals without moments, the gap's dE/d ln V was on average 1.0 eV from the measured one and its dE/dP 7 meV per GPa, though a soft crystal's error per GPa can be many times that."}, "notes": ["The slopes leave out spin–orbit coupling, which can change them.", "The remaining notes are on the crystal's structure and ground state.", "The gap in r²SCAN+rVV10 is typically 20 to 30% too narrow, by our tests."], "structure": {"cell": {"a": 10.521, "b": 18.333, "c": 7.085, "beta": 111.18}, "sites": [["N", "4a", 0, 0.0209, 0], ["N", "4a", -0.0217, 0.3271, 0.5323], ["H", "4a", 0.018, 0.1331, 1.003], ["H", "4a", 0.0233, 0.2685, 0.7965], ["H", "4a", 0.0787, 0.2905, 0.1437], ["H", "4a", 0.1435, 0.0199, 0.702], ["H", "4a", 0.1647, 0.1766, 0.7078], ["H", "4a", 0.2297, 0.0787, 0.6473], ["H", "4a", 0.2306, 0.4217, 0.7109], ["H", "4a", 0.2899, 0.3463, 0.2343], ["H", "4a", 0.4654, 0.4103, 0.9709], ["H", "4a", 0.4453, 0.1208, 0.7603], ["Pb", "4a", 0.3646, 0.0718, 0.165], ["C", "4a", -0.0065, 0.3329, 0.3536], ["C", "4a", 0.038, 0.2712, 0.653], ["C", "4a", 0.0682, 0.2832, 0.2888], ["C", "4a", 0.1036, 0.4532, 0.0427], ["C", "4a", 0.1168, 0.2198, 0.6021], ["C", "4a", 0.1328, 0.2258, 0.4158], ["C", "4a", 0.2182, 0.1729, 0.3497], ["C", "4a", 0.2416, 0.4613, 0.2056], ["C", "4a", 0.2919, 0.4695, 0.772], ["C", "4a", 0.324, 0.401, 0.287], ["C", "4a", 0.4219, 0.4635, 0.917], ["C", "4a", 0.4512, 0.4125, 0.4349], ["O", "4a", 0.0244, 0.4927, 0.5022], ["O", "4a", 0.0751, 0.3932, 0.9492], ["O", "4a", 0.2206, 0.0535, 0.7649], ["O", "4a", 0.2495, 0.1905, 0.2001], ["O", "4a", 0.2535, 0.1134, 0.4437]], "relaxed_in": "r²SCAN+rVV10", "starting_structure": "a measured one from the Crystallography Open Database"}, "values": {"gap_slope_with_pressure_meV_per_GPa": -175, "gap_slope_with_log_volume_eV": 3.45, "least_direct_gap_slope_with_log_volume_eV": 3.21, "hydrostatic_bulk_modulus_GPa": 19.7}, "ground_state": {"method": "r²SCAN+rVV10", "program": "dft", "energy_above_hull_meV_per_atom": 186, "band_gap_eV": 3.16, "band_gap_with_spin_orbit_eV": 3.12, "magnetic_order": "none"}, "notes_on_the_results": {"notes": ["With 2% less and more volume (steps of 0.02 in ln V), and the shape and atoms relaxed, the pressure changes by +0.43 and −0.36 GPa, which is a bulk modulus of 19.7 GPa. Each 1% of volume changes a by 0.36%, b by 0.49% and c by 0.17%, and the angles too.", "The r²SCAN+rVV10 gap changes by −69 meV when squeezed and by +69 meV when stretched, so dE/d ln V is 3.45 eV and dE/dP is −174.9 meV per GPa.", "The least direct gap changes by −64 meV when squeezed and by +64 meV when stretched, so its dE/d ln V is 3.21 eV and its dE/dP is −163.0 meV per GPa."]}, "run_times": {"this_property": ["r²SCAN+rVV10 relaxation in a fixed cell, 9 runs (60 atoms, 60 k-points): from 52 s (2 steps) to 2.6 min (9 steps) on 16 vCPUs (AMD EPYC), summing to 16 min.", "r²SCAN+rVV10 single point with band energies, 3 runs (60 atoms, 20 k-points): from 34 s to 55 s (both of those: bands at 44 k-points) on 16 vCPUs (AMD EPYC), summing to 2.1 min.", "Together these used 4.9 vCPU-hours."]}}